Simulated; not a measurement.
{"formula": "Nb5Ge2Sb", "space_group": "I4/mcm", "property": "plasma frequency and Fermi velocity", "method": {"name": "r²SCAN", "program": "The DFT code and BoltzTraP2 26.3.1", "known_error": "In our tests on 28 metals, its plasma frequencies missed the measured ones by 13% in the median and were mostly too high, most of all in the magnets Fe and FeSn, at 1.7 and 2.6 times the measured."}, "notes": ["BoltzTraP2 interpolated the bands from 1221 irreducible k-points. The sums over the Fermi surface are at 300 K, without spin–orbit coupling. The plasma frequency is Drude's, unscreened. All electrons are taken to have one mean free path λ, which isn't calculated. Correlations that make electrons heavier are left out."], "structure": {"cell": {"a": 6.812, "c": 12.137}, "sites": [["Nb", "4c", 0, 0, 0], ["Nb", "16l", 0.1588, 0.6588, 0.1472], ["Ge", "8h", 0.3628, 0.8628, 0], ["Sb", "4a", 0, 0, 0.25]], "relaxed_in": "r²SCAN", "starting_structure": "a calculated one from the Alexandria database"}, "values": {"plasma_frequency_eV": 4.17, "rms_fermi_velocity_1e5_m_per_s": 4.84, "resistivity_times_mean_free_path_1e-16_ohm_m2": 14.3, "lowest_plasma_frequency_eV": 3.96, "highest_plasma_frequency_eV": 4.55, "resistivity_times_mean_free_path_along_best_axis_1e-16_ohm_m2": 12.3, "resistivity_times_mean_free_path_along_worst_axis_1e-16_ohm_m2": 15.6}, "ground_state": {"method": "r²SCAN", "program": "dft", "energy_above_hull_meV_per_atom": 28, "magnetic_order": "none"}, "notes_on_the_results": {"notes": ["The plasma frequency is 3.96 eV in the ab plane and 4.55 along c, with a root mean square of 4.17. On their own k-mesh, these sums have 0.50 states per eV and atom at the Fermi level.", "The resistivity times λ is 15.6 × 10⁻¹⁶ Ω m² in the ab plane and 12.3 along c, with a harmonic mean of 14.3."]}, "run_times": {"this_property": ["r²SCAN single point with band energies, 10 runs (16 atoms, 200 k-points): from 14 s (bands at 30 k-points) to 71 s (bands at 610 k-points) on 16 vCPUs, summing to 7.2 min.", "BoltzTraP2, band interpolation and Boltzmann transport, 5 runs (16 atoms, 9 bands): from 3 s (30 irreducible k-points) to 11 s (1,221 irreducible k-points) on 4 vCPUs (AMD EPYC), summing to 26 s.", "Together these used 1.9 vCPU-hours."]}}